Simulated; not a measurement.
{"formula": "Ge2SeS", "space_group": "P2_1/m", "property": "Seebeck coefficient against doping and temperature", "of": {"carriers": "holes"}, "method": {"name": "Boltzmann equation at a constant relaxation time, on r²SCAN's bands with spin–orbit coupling and without rVV10", "program": "The DFT code and BoltzTraP2 26.3.1", "known_error": "In our only tests with gaps over 1 eV in r²SCAN, on three oxides and TiCoSb, whose gaps reach 2.2 eV, it fell short of all 14 measured coefficients, typically by a third. Our checks add no k-points between the lines that a note describes, so a value can occasionally be off by several times what they show, above all where many bands cross near an edge, as in a supercell."}, "notes": ["Each mass is that of one parabolic band with as many holes and the same conductivity or Seebeck coefficient. Those are of the holes alone, and count the undoped crystal's own among them.", "The values without an axis are for grains of all orientations side by side. In so low a symmetry the axes are the conductivity's principal ones, which are found anew at each doping and temperature.", "While one sign of carrier conducts, the coefficient depends on how the relaxation time changes with energy, and not on its length. The second set of values has scattering in proportion to the density of states, which in doped crystals missed measurements by more, nearly always falling short, and sometimes had the wrong sign.", "Doping only moves the Fermi level in the static crystal's bands, which is crude at 10²¹ per cm³. Phonon drag and polarons are left out, and whether the crystal can be so doped or so heated isn't calculated.", "The remaining notes are on the crystal's structure and ground state.", "The gap in r²SCAN+rVV10 is typically 20 to 30% too narrow, by our tests."], "caution": "Some of these results are doubtful; see the notes after them.", "values": {"net_doping_per_cm3": [1e+18, 1e+19, 1e+20, 1e+21], "seebeck_coefficient_microvolt_per_K": {"300 K": [530, 334, 163, 57], "600 K": [650, 453, 263, 103], "900 K": [664, 512, 318, 140]}, "seebeck_coefficient_with_scattering_by_density_of_states_microvolt_per_K": {"300 K": [470, 274, 93, 45], "600 K": [567, 370, 184, 72], "900 K": [598, 437, 246, 96]}, "seebeck_coefficient_by_axis_microvolt_per_K": {"best conducting": {"300 K": [514, 318, 143, 49], "600 K": [623, 426, 237, 89], "900 K": [635, 487, 294, 124]}, "second": {"300 K": [572, 376, 205, 74], "600 K": [697, 499, 305, 122], "900 K": [718, 547, 350, 157]}, "third": {"300 K": [547, 351, 182, 45], "600 K": [662, 464, 272, 95], "900 K": [647, 515, 320, 137]}}, "conductivity_over_relaxation_time_1e18_per_ohm_m_s": {"300 K": [0.031, 0.31, 3.1, 29], "600 K": [0.03, 0.3, 2.9, 27], "900 K": [0.029, 0.28, 2.8, 26]}, "conductivity_over_relaxation_time_by_axis_1e18_per_ohm_m_s": {"best conducting": {"300 K": [0.061, 0.61, 5.5, 37], "600 K": [0.049, 0.48, 4.6, 34], "900 K": [0.042, 0.4, 3.9, 32]}, "second": {"300 K": [0.017, 0.17, 2.0, 31], "600 K": [0.024, 0.24, 2.5, 31], "900 K": [0.028, 0.27, 2.8, 31]}, "third": {"300 K": [0.016, 0.16, 1.7, 18], "600 K": [0.017, 0.17, 1.8, 17], "900 K": [0.018, 0.17, 1.7, 16]}}, "undoped_seebeck_coefficient_microvolt_per_K": {"600 K": -478, "900 K": -330}, "undoped_seebeck_coefficient_with_scattering_by_density_of_states_microvolt_per_K": {"600 K": -311, "900 K": -245}, "undoped_seebeck_coefficient_by_axis_microvolt_per_K": {"best conducting": {"600 K": -484, "900 K": -370}, "second": {"600 K": -667, "900 K": -468}, "third": {"600 K": -221, "900 K": -80}}, "undoped_conductivity_over_relaxation_time_1e18_per_ohm_m_s": {"600 K": 0.0001, "900 K": 0.0099}, "undoped_conductivity_over_relaxation_time_by_axis_1e18_per_ohm_m_s": {"best conducting": {"600 K": 0.00016, "900 K": 0.015}, "second": {"600 K": 7.6e-05, "900 K": 0.0078}, "third": {"600 K": 6e-05, "900 K": 0.0067}}, "undoped_carriers_of_each_sign_per_cm3": {"600 K": 1000000000000000.0, "900 K": 1.1e+17}, "fermi_level_below_the_valence_band_top_eV": {"300 K": [-0.09, -0.03, 0.05, 0.21], "600 K": [-0.25, -0.13, 0.0, 0.2], "900 K": [-0.43, -0.25, -0.07, 0.18]}, "conductivity_mass_in_electron_masses": {"300 K": [0.9, 0.9, 0.92, 0.99], "600 K": [0.95, 0.95, 0.96, 1.0], "900 K": [1.0, 1.0, 1.0, 1.1]}, "seebeck_mass_in_electron_masses": {"300 K": [1.3, 1.3, 1.5, 1.9], "600 K": [1.7, 1.7, 1.8, 1.9], "900 K": [1.8, 1.8, 1.8, 1.8]}, "highest_power_factor_over_relaxation_time_1e10_W_per_m_K2_s": {"300 K": 13, "600 K": 31, "900 K": 51}, "doping_at_that_power_factor_per_cm3": {"300 K": 5e+20, "600 K": 6e+20, "900 K": 9e+20}, "seebeck_coefficient_at_that_power_factor_microvolt_per_K": {"300 K": 90, "600 K": 140, "900 K": 150}, "with_a_coefficient_of_at_least_100_microvolt_per_K": {"highest_power_factor_over_relaxation_time_1e10_W_per_m_K2_s": {"300 K": 12}, "doping_at_that_power_factor_per_cm3": {"300 K": 4e+20}, "seebeck_coefficient_at_that_power_factor_microvolt_per_K": {"300 K": 100}}, "gap_of_these_bands_eV": 1.22}, "structure": {"cell": {"a": 4.499, "b": 3.708, "c": 10.725, "beta": 90.54}, "sites": [["Ge", "2e", 0.1103, 0.25, 0.3669], ["Ge", "2e", 0.3631, 0.25, 0.8847], ["Se", "2e", 0.5082, 0.25, 0.6536], ["S", "2e", 0.9856, 0.25, 0.1462]], "relaxed_in": "r²SCAN+rVV10", "starting_structure": "an ordered model of a disordered alloy, made by putting other elements into a structure from the Materials Project or the Crystallography Open Database and relaxing it with the learned potential PET-OMat"}, "ground_state": {"method": "r²SCAN+rVV10", "program": "dft", "energy_above_hull_meV_per_atom": 30, "magnetic_order": "none"}, "notes_on_the_results": {"notes": ["The undoped crystal's own electrons and holes change the coefficient by 10 μV/K or more up to 10¹⁸ per cm³ at 900 K, and the second set's often at heavier doping and lower temperature too. Those values hang on the gap, and on giving electrons and holes the same relaxation time. r²SCAN usually makes a gap too narrow. HSE06 gives these bands a gap of 1.52 eV.", "The bands have a gap of 1.22 eV, against a gap of 1.23 eV without spin–orbit coupling.", "Within 0.3 eV of their top, the valence bands have maxima at Γ (one valley), at the zone-boundary point k = (0.5, 0, −0.5) (one valley, 0.09 eV lower) and at a point near k = (0.31, 0, 0) (2 valleys, 0.15 eV lower). Here k is in the reciprocal axes of the conventional cell. Valleys with a barrier of under 15 meV between them count as one. Where two bands cross, the interpolation can make the crossing look like a valley.", "The sums count the calculated bands' states within 1.2 eV of the band edges, with BoltzTraP2's limit on the Fermi function's argument (fd._FD_XMAX) set to 60. For the second set, our script finds the mean squared velocity at each energy in bins of 0.005 meV, on up to eight randomly shifted k-meshes.", "BoltzTraP2 interpolated the bands from 3,345 k-points that symmetry leaves distinct, and misses further points near the edges by about 1 meV. The crystal's lattice planes lie up to 10.7 Å apart, so each k-point near a band edge was put on a line of 16 across the zone, at right angles to those planes. As a check, the sums were repeated with lines of half as many, and with a Fourier series that is smoother from one line to the next, each time with other random shifts. That changes the given tables of Seebeck coefficients and conductivities by 3% or less, with a coefficient's size taken as at least 86 μV/K and at most 500.", "The undoped values hang on the gap, and the coefficient above all on the assumption that electrons and holes have the same relaxation time. At 600 K they hold only for a perfect crystal, since a real one's defects can outnumber so few carriers. At 300 K so few carriers cross the gap that they aren't given.", "The highest power factor is sought among the dopings of 10¹⁷ to 10²¹ per cm³ that give the coefficient the carriers' own sign, and leave the Fermi level within 0.5 eV of the gap. At 300 K its coefficient is under 100 μV/K in size, so the carriers' own conduction of heat would leave a poor thermoelectric."]}, "run_times": {"this_property": ["r²SCAN single point, 2 runs (8 atoms): 7 s (60 k-points) and 12 s (200 k-points) on 4 vCPUs (AMD EPYC).", "r²SCAN single point with band energies, 2 runs (8 atoms, 60 k-points): 6 s (bands at 24 k-points) and 16 s (bands at 110 k-points) on 4 vCPUs (AMD EPYC).", "r²SCAN+SOC single point with band energies, 4 runs (8 atoms, 60 k-points): from 8 s (bands at 32 k-points) to 39 s (bands at 266 k-points) on 16 vCPUs (AMD EPYC), summing to 89 s.", "r²SCAN+SOC single point with band energies, 12 runs (8 atoms, 60 k-points): from 2.8 min to 5.7 min (both of those: bands at 230 k-points) on 4 vCPUs (Intel Xeon), summing to 48 min.", "BoltzTraP2, band interpolation and Boltzmann transport, 3 runs (8 atoms, 10 bands): from 2.0 min (1,803 irreducible k-points) to 3.8 min (3,345 irreducible k-points) on 16 vCPUs, summing to 8.6 min.", "BoltzTraP2, band interpolation and search for valleys (8 atoms, 10 bands, 595 irreducible k-points): 25 s on 4 vCPUs (AMD EPYC).", "Together these used 5.9 vCPU-hours."]}}